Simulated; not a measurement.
{"film": "amorphous Ga–Zn oxide (Ga:Zn = 5:1)", "defect": "an oxygen vacancy", "method": "Plane-wave PAW DFT in VASP 6.6.1, with the potentials In_d, Ga_d_GW, Zn, O and H, at 450 eV, in a periodic amorphous cell of about 72 metal atoms, made self-consistent at the one k-point (¼, ¼, ¼). Each run begins with a rough one in PBEsol, which in a charged cell gives a BRMIX warning, as it starts from neutral atoms. Every run is a single point at a structure that r²SCAN relaxed in our DFT code, in a cell that a learned potential had quenched. A defect's structure is a minimum from a search about one site. It needn't be the lowest there, nor its charge the stable one. The cell has one defect for about 100 O, and a uniform background cancels any charge. Its O are matched to the perfect film's by the least movement, which also names any vacant site, and a distance from the defect is from the nearest of that site and its H. r²SCAN and LAK are meta-GGAs, and HSE06 is a screened hybrid. A shift is a core electron's binding energy, as XPS sees it, less its element's mean in the perfect cell. An initial-state shift has no hole, and is that of the depth of r²SCAN's 1s level, for the metals too. A shift with the hole comes from the cost in total energy of taking an electron from one atom's O 1s, In 3d, Ga 2p or Zn 2p shell and out of the cell, while the valence electrons relax, without spin, and the atoms and the other core electrons are held. That cost less the 1s level's depth is set against its mean over eight O, or two atoms of that metal, drawn at random from the perfect cell, and the difference is added to the initial-state shift. A defect's cell is aligned with the perfect one on the levels of the half of the atoms that lie furthest from the defect. The atoms described are any hydroxyl's O, the nearest metal to any H on metal and, where electrons are trapped, the nearby metal or pair of metals whose spheres gain most s electrons in r²SCAN. Beside an H, those must also match the metals that hold the electrons in our DFT code. If that leaves no O or no metal, the most changed one is added, which is that within 4 Å whose 1s level the defect moves most, up or down. In, Ga and Zn count as bonded to O within 2.65, 2.35 and 2.5 Å, and to H within 2.45, 2.2 and 2.25, and H to O within 1.3.", "film's_making": "The film is modelled by 8 cubic, periodic and stoichiometric cells of 174 atoms, with no surface and no hydrogen of their own. A learned potential cooled each from a melt, at 10 K/ps from 1,900 to 700 K, at no pressure. r²SCAN relaxed the cells to zero pressure, though a cube keeps a shear stress of about 1 GPa, and aged them: it put a vacancy (neutral, and +2) or a proton at each O, or a hydride beside each metal atom, relaxed, undid that and relaxed again, and kept any form that was over 0.04 eV lower with no O–O or metal–metal bond. A wider search can still find lower ones. A sputtered or ALD film isn't made so, and its structure may differ.", "known_errors": "An initial-state shift can have the wrong sign beside a defect: in our first 450 or so defects, r²SCAN's hole added 0.4 to 1.0 eV at a hydroxyl, and took 0.3 to 1.0 eV from a metal with trapped electrons, 0.2 ± 0.1 from a hydride's metal and 0.1 ± 0.2 from an O beside a vacancy. Beside a charged defect that was alone, with no free carriers, the shifts would be roughly 0.2 eV higher for each positive charge and lower for each negative one, which can be 100% of them, and that isn't added. The few drawn atoms leave the zero of the shifts with a hole unsure by about 0.04 eV, or 8% of a shift of 0.5 eV. In five defects' cells, a cutoff of 600 eV or four k-points moved r²SCAN's shifts by at most 0.01 eV, or 2% of their mean size. Between gases, such shifts were within about 5% of those of PySCF with all electrons, though each metal had only two or three gases. No larger cell was tried, and no second code has repeated a film.", "lab_check": "Against hydroxyls' measured O 1s shifts in eight crystalline hydroxides and oxyhydroxides, r²SCAN's were 14% (0.16 eV) off on average, mostly too small, which passes our bar of 25%. LAK's and HSE06's were 12% off. In amorphous InGaZnO₄, ZnGa₂O₄ and ZnAl₂O₄, seven separations of O 1s from a metal's line, less the same in that metal's own oxide, were 92% (0.23 eV) off in r²SCAN, which misses that bar, though the sources themselves scatter by 0.1 to 0.3 eV. The shifts of metal–metal bonds in GaSe and InSe had the right sign and were 33% too small, but are too few for a test. No shift at a vacancy or a hydride was checked.", "series": "XPS shifts: oxygen vacancies in amorphous Ga–Zn oxide (Ga:Zn = 5:1)", "cell": {"name": "cell 2, site 131", "atoms_with_no_defect": "Ga60 Zn12 O102", "side_Å": 12.89, "film's_density_g/cm³": 5.2}, "charge": "+2", "metals_about_the_vacant_site_in_the_perfect_film": "Ga2Zn", "atoms_within_4_Å_of_the_defect_or_described_below,_by_their_numbers_in_this_cell,_xyz_in_Å": "the vacant site: 0.00 0.00 0.00; Ga 44: -1.61 0.99 0.48; O 130: -1.86 -0.76 -0.55; O 138: -0.31 2.08 -0.29; O 81: 1.73 -1.10 -0.87; Zn 60: 1.85 -1.02 1.09; O 87: -1.48 -0.28 1.87; Ga 50: -1.19 -1.49 -2.12; Ga 15: 1.73 -0.06 -2.41; Ga 3: -2.38 -1.66 1.06; O 98: -1.25 2.21 2.05; Ga 35: -0.23 2.49 -2.11; O 119: -0.26 -3.04 -1.47; O 125: 0.21 -0.87 -3.27; O 118: 1.43 1.73 -2.55; O 109: 1.08 -2.33 2.30; Ga 59: 0.18 3.29 1.12; O 172: 3.03 0.35 1.75; Ga 31: 1.61 -2.86 -1.47; O 116: -1.93 1.83 -2.44; Ga 11: -1.28 0.79 3.39; O 122: -3.37 1.64 0.25; O 91: -1.50 -3.27 1.30", "about_this_form": ["The film doesn't go back once this defect is undone, so its changes include a lasting rearrangement."], "atoms": [{"line": "O 1s of atom 81", "is": "the most changed O within 4 Å", "neighbours_(and_how_many_O_each_metal_has)": "Ga at 1.86 Å (4 O), Ga at 1.87 Å (4 O), Zn at 1.97 Å (4 O)", "from_the_defect_Å": 2.23, "in_the_perfect_film": "Ga at 1.84 Å (4 O), Ga at 1.85 Å (4 O), Zn at 2.10 Å (4 O)", "moved_from_there_Å": 0.5, "initial-state_shift_in_r²SCAN_eV": 0.55, "of_which_the_change_from_the_perfect_film_eV": 0.61, "shift_with_the_hole_eV": {"r²SCAN": 0.48, "LAK": 0.51, "HSE06": 0.5}}, {"line": "Ga 2p of atom 50", "is": "the most changed metal within 4 Å", "neighbours": "O at 1.85, 1.86, 1.91 and 1.92 Å; nearest metal Ga at 3.18 Å", "from_the_defect_Å": 2.85, "in_the_perfect_film": "O at 1.83, 1.84, 1.87 and 1.88 Å; nearest metal Ga at 3.00 Å", "moved_from_there_Å": 1.07, "initial-state_shift_in_r²SCAN_eV": 0.82, "of_which_the_change_from_the_perfect_film_eV": 0.53, "shift_with_the_hole_eV": {"r²SCAN": 0.79, "LAK": 0.82, "HSE06": 0.84}}], "other_atoms_within_4_Å": {"columns": "the atom (and its neighbours), its distance from the defect in Å, its initial-state shift in r²SCAN, and the change in that from the perfect film, in eV", "rows": ["Ga 44 (5 O) 1.96 0.41 0.40", "O 130 (Ga3, was Ga2Zn) 2.08 0.55 0.41", "O 138 (Ga3) 2.12 0.56 0.45", "Zn 60 (4 O) 2.38 0.42 0.27", "O 87 (Ga3) 2.41 0.27 0.13", "Ga 15 (4 O) 2.97 0.42 0.12", "Ga 3 (4 O) 3.09 0.71 0.51", "O 98 (Ga4) 3.27 -0.14 -0.01", "Ga 35 (4 O) 3.27 0.33 0.17", "O 119 (Ga3) 3.38 0.84 0.42", "O 125 (Ga3) 3.39 0.74 0.08", "O 118 (Ga3) 3.39 0.40 -0.03", "O 109 (Ga2Zn) 3.45 -0.22 0.07", "Ga 59 (5 O) 3.48 0.07 0.10", "O 172 (Ga2Zn) 3.52 -0.34 -0.04", "Ga 31 (4 O) 3.60 0.37 0.38", "O 116 (Ga2Zn) 3.61 0.33 -0.01", "Ga 11 (5 O) 3.71 0.06 -0.24", "O 122 (Ga3) 3.75 0.73 0.05", "O 91 (Ga3) 3.83 0.92 0.35"]}, "initial-state_shifts_in_r²SCAN_of_the_cell's_101_O": {"mean_change_from_the_perfect_film_of_the_13_within_4_Å_eV": 0.19, "greatest_eV": {"here": 0.92, "at_the_same_sites_in_the_perfect_film": 0.72}, "number_over_+0.8_eV": {"here": 2, "at_the_same_sites_in_the_perfect_film": 0}}, "rough_addition_to_the_shifts_beside_the_defect_if_it_were_alone,_with_no_background_or_free_carriers,_as_a_point_charge_in_the_film's_calculated_static_permittivity_eV": 0.47, "mean_seconds_for_one_hole_on_16_vCPUs,_with_the_last_two_starting_from_r²SCAN's_orbitals": {"the start in PBEsol": 266, "r²SCAN": 314, "LAK": 341, "HSE06": 2924}, "run_times": ["r²SCAN ground state, with core levels and field gradients, in VASP, 2 runs (173 to 174 atoms): 492 to 493 s each on 16 vCPUs (Intel Xeon).", "single points with a core hole in r²SCAN, then LAK, then HSE06, in VASP, 2 runs (173 atoms): 3,774 to 3,918 s each on 16 vCPUs (AMD EPYC).", "LAK ground state, with core levels and field gradients, in VASP (173 atoms): 579 s on 16 vCPUs (Intel Xeon).", "HSE06 ground state, with core levels and field gradients, in VASP (173 atoms): 3,261 s on 16 vCPUs (Intel Xeon)."]}